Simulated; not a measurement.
{"film": "RhAl", "face": "RhAl(110)", "precursor": "RhH(PF3)4", "co_reactants": ["Al(C2H5)3"], "about": "A calculated cycle of thermal atomic layer deposition (ALD), in growth on one face of the film itself, so it says nothing of nucleation on another material. Its values are calculated, and use a measurement only where they say so. The precursor and the process may never have been tried, and volatility wasn't calculated. * marks an adsorbed species, (g) a gas and (s) a solid. Formulas show which atoms are joined, and no multiple bonds.", "caveat": "In rev-vdW-DF2's tests of this slab with Cl, CO and an adatom, a finer k-mesh than the energies' moved an energy of adsorption by up to 0.04 eV (2.3%), a wider cell (where the site was the same) by 0.009 eV (0.5%), and more held layers by 0.06 eV (3.7%), where the percentages are of those energies' mean size.", "series": ["Thermal ALD on RhAl(110) with Al(C2H5)3, in which the metal's precursor changes", "Thermal ALD on RhAl(110) from RhH(PF3)4, in which the co-reactant changes", "Thermal ALD from RhH(PF3)4 and Al(C2H5)3, in which the film or its face changes"], "conditions": "RhH(PF3)4 at 10 Pa for 2 s, then Al(C2H5)3 at 100 Pa for 10 s, each followed by 5 s in vacuum. Single Al(C2H5)3 units are in equilibrium with larger molecules, which are taken to land as such units with no barrier.", "method": {"slab": "The slab was cut from the crystal at rev-vdW-DF2's lattice (a = 2.990 Å), and is 6.4 Å thick, with its lowest 50% of atoms held and Al and Rh outermost. In rev-vdW-DF2 it had the lowest surface energy of 8 endings of 5 low-index faces that aren't polar, each in its smallest cell, at chemical potentials midway between those of the film's equilibria with its two neighbouring solids.", "dft": "Plane-wave PAW DFT in our DFT code. Each adsorbed fragment and each step was calculated alone on a slab about 11 to 14 Å wide. Learned potentials proposed poses and paths, and rev-vdW-DF2 gave the structures and the adsorbates' harmonic vibrations. r²SCAN+rVV10, optB88-vdW and RPBE are single points on those. optB88-vdW is close kin to rev-vdW-DF2, so their agreement shows little. RPBE has no dispersion, and can leave a molecule unbound on those structures, which acts as a false barrier to its landing, so its kinetics means little for bulky precursors.", "network": "The steps were listed by rule: the loss of each ligand, the scissions of small fragments, chosen transfers of H and of ligands, and the ways to volatile products. A step outside that list may be faster. A metal complex or silane that any of our cycles doses is taken only in the pose in which it lands, even where a step makes it on the face. Some have a form that is lower by 0.2 to about 2 eV, so such a step can be far too slow. No step here joins C* to C2*, which can matter. The co-reactant by itself runs on all this cycle's steps, which depend on the precursor's ligands, so its own deposit, and whether growth counts as self-limited, can differ greatly between cycles on one face.", "rates": "Harmonic transition-state theory, on the adsorbates' own modes less a saddle's lowest, with those under 50 cm⁻¹ raised to that, and ideal gases with their full entropy. There's no tunnelling, and equivalent paths count once. Diffusion and a molecule's landing in its adsorbed state are assumed to have no barrier. An atom joins or leaves a solid, with no barrier, as a bare adatom. On a flat face a lone one usually lies well above the solid, so the last ligand may leave more easily at a real step or island. A metal atom can also do so with one of the face's O, as at a kink, and in a further run with one halogen. Either can give etching, which may or may not be real. Where DFT's layers of a compound film's own elements, or of Al or Zn, gather into islands, atoms also pass straight between those and the solids, which can speed etching as well as growth, though a step's values are a lone adatom's. Other atoms first have to leave theirs.", "simulation": "Our own mean-field rate equations, with 15 sites a nm² and nothing fitted to measurements, ran from the clean face for up to 100 cycles. Residues can go on building up for thousands, so even a growth that isn't marked as still changing may later fall, or stop. By-products never return, one with a metal, Si or B but no C or H leaves no faster than its vapour pressure in that functional allows (where it isn't also a reactant, and the calculated solids and 100 Pa of O2 can make it up; RPBE's is often many powers of ten above the others', and can give false etching), and the face keeps its structure. In a cycle, residues stay on top and block the face, and a solid that their chemical potentials favour is only noted. The precursor was also run by itself, on the steps that all its cycles on this face share, and once more with its metal's carbides, nitrides, oxides and phosphides free to grow and one atomic layer of the film within reach. Any carbon of its own can also become graphite, with no barrier, in a third such run, and in no other. In those three its own O, and its N except on a nitride, are crowded as its other fragments are. No other solid has a surface of its own, so the model can miss the growth of an oxide that ends a real window. The cycles ended sooner only where they repeated exactly, or were very slow to integrate. Any others are marked as still changing if their deposit varied by over 5% plus 0.005 atoms a nm² in the last 30, unless they swing. A swing's mean can depend on the time steps. The metal and each calculated compound of the film's two elements can grow, with no barrier to nucleation or to mixing, though a bare metal atom reaches a compound only through its pure solid, and one atomic layer of the earlier film can react in each cycle, or in the whole of a reactant's run by itself. Many windows rest on that depth. Bare foreign adatoms that are under 1e-20 a site name no solid, unless the face also holds islands of them, or bare carbon chains.", "crowding": "A fragment's binding weakens as in DFT's layers of it, or of one with the same two or more atoms other than H, and steeply beyond the densest, which a small cell can make too sharp for a large ligand. Any other, and NH3, is raised by the layer's spreading pressure times its van der Waals footprint, and if it's volatile by at most its binding. Any attraction in DFT's layers is left out, unless single atoms gather into islands. A gas with a calculated vapour pressure counts as volatile above 1e-4 Pa, a sharp switch that can itself start or stop the growth. Only this cycle's own layers lend their curves, so another cycle on this face may crowd the same fragment differently. A molecule that may lie on top of the layer takes almost no room, so one that evaporates slowly can pile up past a layer. A metal complex's saddle is raised as its reactants are, and any other by the mean of its two sides. There are no hydrogen bonds between unlike species, so NH3 and H2O are hindered too much. In 5678 of our rev-vdW-DF2 calculations of a fragment or a saddle in a layer of another, made after this rule was chosen, the mean rise was 0.52 eV, and 0.80 eV by this rule, whose mean error was 0.50 eV (77% of the rises' mean size). 40% of those layers were of O, CO, Cl or F, and 75% on pure metals. A full layer can jam, since a step's products need their whole size in it, which can give a false lack of growth. Growth can be very sensitive to those sizes: making one residue 7% smaller cut one cycle's a hundredfold, and giving fragments that differ only in H their own sizes, in place of one, moved some onsets by over 200 K, in several functionals alike. The model also assumes that H crowds only H, that bare metal atoms crowd only each other, that a co-reactant's own O, N, halogen, Si, B, Al or Zn species crowd only each other (but for O beside a halide or oxide precursor), and that all the rest crowd each other. In DFT's layers those groups do crowd each other. The assumption stands in for a real layer's defects and for reactions on top of it, so the groups' amounts can add up to more than a real face holds. One further run has a single group."}, "checks_against_measurements": ["This model missed our pass mark against published processes (70% of each outcome right, and temperatures within 50 K, better than guessing their median and 75% in order). So did an earlier version, whose cases guided its changes. It ran at its own doses, on flat faces, and is fitted to no case, but wasn't built blind to any. Growth counted, self-limited or not, at any temperature that the paper tried, unless one foreign solid stayed favoured. The figures are rev-vdW-DF2's. Its new cases are too few for a pass. Of 6 processes that grew the metal, it grew it in 3, but all of those are just old cases with one more dose. In 6 that grew an oxide or a nitride, it grew no metal, but nothing else either. For 7 precursors, its temperatures of decomposition were a mean 219 K from the published ones (42% of the absolute temperature; +162 K with its sign), or 120 K (23%; +40 K) if their carbon can become graphite, against 85 K for guessing their median. Many of the published ones are only upper bounds, and one is disputed. On the old cases, which are no test of the changes, it grew the metal in 19 of the 24 that did (RPBE in 4, and rev-vdW-DF2 in 2 if every adsorbate crowds every other), and wrongly in 3 of the 11 that didn't. It was off by 78 K (16%; +58 K) in 18 lowest reported temperatures of growth, against 47 K for guessing, and by 267 K (50%; +255 K) in 8 of decomposition, or 126 K (24%; +37 K) with graphite, against 86 K. Temperatures outside 50 to 650 °C count as those ends, and without graphite 9 of the 15 precursors didn't decompose below 650 °C. Most of the processes that grew the metal burn the ligands of Ru, Rh or Ir, and none confirms the model's growth from a chloride, or of a silicide or an aluminide.", "Against the tabulated enthalpies of 26 whole reactions of 12 precursors (halides, carbonyls and RuO₄), for each molecule of precursor, the mean absolute error was 1.57 eV (47% of the mean size) in rev-vdW-DF2, 1.59 (47%) in r²SCAN+rVV10, 1.94 (57%) in optB88-vdW and 1.76 (52%) in RPBE. Every one was too far uphill in every method, so the methods' spread doesn't show this error. VASP repeated three of them in all but RPBE, and was a further 0.05 to 0.36 eV uphill (2% to 13% of the error). In rev-vdW-DF2, 93 differences between them of over 0.3 eV (5.1 on average) were 15% off, and 95% had the right sign. So rev-vdW-DF2 missed our pass mark (0.5 eV and 15%). For 3 that burn two precursors' ligands, the mean absolute error was 5.53 eV (8.9% of the mean size) in rev-vdW-DF2, 4.46 (7.1%) in r²SCAN+rVV10, 5.67 (9.1%) in optB88-vdW and 4.88 (7.8%) in RPBE. So rev-vdW-DF2 missed our pass mark (the same).", "Against 15 barriers of small molecules on Ru, Rh, Ir and NiAl, derived from measurements (three are those of functionals that match molecular beams, one of them RPBE), the mean absolute error was 0.41 eV (46% of the mean size) in rev-vdW-DF2, 0.50 (55%) in r²SCAN+rVV10, 0.35 (39%) in optB88-vdW and 0.16 (18%) in RPBE. On average rev-vdW-DF2 put the 7 from the gas 0.56 eV (77%) too low, the 5 splittings on the surface 0.29 eV (31%) too low and the 3 recombinations 0.28 eV (22%) too high. In rev-vdW-DF2, 29 differences between them of over 0.2 eV (0.87 on average) were 58% off, and 86% had the right sign. So rev-vdW-DF2 missed our pass mark (0.2 eV and 25%, with differences under 50% off and 85% right in sign). RPBE met it. Trends between faces are barely tested. No measured case had a halogen, a precursor or a large ligand, or was on Mo or a silicide.", "Against 9 binding energies of H, O and small molecules on Ru, Rh and Ir, derived from measurements, the mean absolute error was 0.33 eV (29% of the mean size) in rev-vdW-DF2, 0.49 (43%) in r²SCAN+rVV10, 0.33 (29%) in optB88-vdW and 0.29 (25%) in RPBE. In rev-vdW-DF2, all of them were too strong. RPBE's error is mostly that of NH₃ and two alkanes, which it binds too weakly or not at all. In rev-vdW-DF2, 7 differences between them of over 0.2 eV (0.61 on average) were 25% off, and 100% had the right sign. So rev-vdW-DF2 missed our pass mark (0.2 eV and 25%, with differences under 50% off and 85% right in sign). Trends between faces are barely tested. No measured case had a halogen, a precursor or a large ligand, or was on Mo or a compound."], "this_network": {"fragments": 48, "steps": {"with a saddle": 59, "with no saddle on their lowest proposed path": 2, "with an estimated top": 3, "dropped, since a fragment of theirs falls apart by itself": 1}, "layers": 13}, "how_steps_are_given": "Each functional's list is the reaction energy and the barrier (electronic, in eV), and log10 of the rate constant per second at 200, 300 and 400 °C. All are for the bare face, and count from reactants that lie apart, so crowding changes them. A rate is the constant times each reactant's coverage, and a landing's is for one site at its dose's pressure. The bonds and the prefactor are rev-vdW-DF2's, and the prefactor goes with the electronic barrier at 300 °C. The lists of fastest steps rank only scissions, chosen transfers and desorption, and not additions or most other reverse steps, which may be faster.", "cycle": {"simulation": "rev-vdW-DF2's at 400 °C", "outcome": "no growth of RhAl, with solid C favoured; the co-reactant by itself, from the clean face, goes on depositing its own metal", "route": "A closed route for one unit of film, which doesn't run at any useful rate. It's pieced together from the commonest steps in any of that simulation's cycles, with a preference for taking up a co-reactant and for ordinary by-products.", "net": {"reaction": "RhH(PF3)4(g) + Al(C2H5)3(g) → RhAl(s) + 4 PF3(g) + 3 C2H4(g) + 2 H2(g)", "electronic energy, and free energy at 200, 300 and 400 °C with each gas at 1 bar, in eV": {"rev-vdW-DF2": [2.41, -2.92, -3.88, -4.83], "r²SCAN+rVV10": [3.44, -1.89, -2.85, -3.8], "optB88-vdW": [2.44, -2.88, -3.85, -4.8], "RPBE": [1.73, -3.59, -4.55, -5.5]}, "agreement": "The functionals agree on the sign at 300 °C, where they differ by up to 1.70 eV, or 45% of its mean size.", "by_other_methods": {"about": "Enthalpy at 298 K, partly from measurement. The gases and the solid's free atoms are in each method, in Gaussians, with rev-vdW-DF2's vibrations. The atoms condense by their elements' measured enthalpies of sublimation (CRC Handbook, 2000), and a compound forms from its elements in rev-vdW-DF2. It has no spin–orbit coupling, whose lowering of a heavy atom would put deposition further downhill. No rate or simulation uses it. Against the tabulated enthalpies of 12 reductions of gaseous halides and oxides by H₂, the mean absolute error was 0.46 eV (20% of the mean size) in ωB97M-V, 0.55 (23%) in ωB97M(2) and 0.35 (15%) in CCSD(T). So ωB97M-V missed our pass mark (0.5 eV and 15%). On the 26 reactions by which the slabs' methods were checked, the mean absolute error was 0.72 eV (21% of the mean size) in ωB97M-V, 0.85 (25%) in ωB97M(2) and 0.32 (9.4%) in CCSD(T). On the 3 that burn ligands, the mean absolute error was 1.68 eV (2.7% of the mean size) in ωB97M-V, 1.68 (2.7%) in ωB97M(2) and 0.32 (2.1%) in CCSD(T) (on the 1 that gave a value). No scored case had Rh or Ir.", "enthalpy_at_25_°C_eV": {"CCSD(T)": 2.04, "ωB97M-V": 1.89, "ωB97M(2)": 2.49}}}, "doses": [{"dose": "RhH(PF3)4", "sum": "RhH(PF3)4(g) + Al* → RhAl(s) + 4 PF3(g) + 1/2 H2(g)", "steps": [{"step": "RhH(PF3)4(g) → RhH(PF3)4*", "rev-vdW-DF2": [-0.58, 0.0, 3.6, 3.5, 3.0], "r²SCAN+rVV10": [-0.72, 0.0, 3.6, 3.5, 3.5], "optB88-vdW": [-0.78, 0.0, 3.6, 3.5, 3.5], "RPBE": [0.34, 0.34, -5.3, -4.5, -3.8]}, {"step": "RhH(PF3)4* → Rh(PF3)4* + H*", "note": "In DFT further bonds parted beyond its top.", "rev-vdW-DF2": [-1.43, 0.23, 10.8, 11.1, 11.3], "r²SCAN+rVV10": [-1.75, 0.07, 12.5, 12.5, 12.5], "optB88-vdW": [-1.25, 0.27, 10.4, 10.8, 11.1], "RPBE": [-0.11, 0.84, 4.3, 5.7, 6.8], "bonds_at_the_saddle": "Rh–H 2.16 Å", "log10_prefactor": 13.1}, {"step": "Rh(PF3)4* → Rh(PF3)3* + PF3*", "rev-vdW-DF2": [-1.86, 0.06, 11.0, 11.2, 11.3], "r²SCAN+rVV10": [-2.03, 0.0, 11.8, 11.8, 11.8], "optB88-vdW": [-1.87, 0.01, 11.6, 11.7, 11.7], "RPBE": [-2.27, 0.0, 12.7, 12.5, 12.4], "bonds_at_the_saddle": "Rh–P 3.00 Å", "log10_prefactor": 11.7}, {"step": "Rh(PF3)3* → Rh(PF3)2* + PF3*", "rev-vdW-DF2": [-0.77, 0.57, 6.3, 7.4, 8.1], "r²SCAN+rVV10": [-0.8, 0.67, 5.3, 6.5, 7.4], "optB88-vdW": [-0.73, 0.57, 6.3, 7.3, 8.1], "RPBE": [-0.85, 0.62, 5.8, 7.0, 7.8], "bonds_at_the_saddle": "Rh–P 2.35 Å", "log10_prefactor": 12.4}, {"step": "Rh(PF3)2* → Rh(PF3)* + PF3*", "rev-vdW-DF2": [0.05, 0.62, 6.0, 7.1, 7.9], "r²SCAN+rVV10": [-0.02, 0.59, 6.3, 7.3, 8.1], "optB88-vdW": [0.08, 0.68, 5.3, 6.6, 7.4], "RPBE": [-0.01, 0.83, 3.8, 5.3, 6.3], "bonds_at_the_saddle": "Rh–P 2.85 Å", "log10_prefactor": 12.5}, {"step": "Rh(PF3)* → Rh* + PF3*", "rev-vdW-DF2": [0.05, 1.03, 1.5, 3.4, 4.7], "r²SCAN+rVV10": [-0.01, 0.97, 2.1, 3.9, 5.1], "optB88-vdW": [0.07, 1.04, 1.3, 3.2, 4.6], "RPBE": [0.07, 1.08, 0.8, 2.9, 4.3], "bonds_at_the_saddle": "Rh–P 3.48 Å", "log10_prefactor": 12.4}, {"step": "PF3* → PF3(g)", "times": "4", "rev-vdW-DF2": [1.74, 1.74, -1.0, 2.0, 4.1], "r²SCAN+rVV10": [2.14, 2.14, -5.3, -1.6, 1.1], "optB88-vdW": [1.7, 1.7, -0.6, 2.3, 4.4], "RPBE": [1.19, 1.19, 4.8, 6.8, 8.2], "log10_prefactor": 17.3}, {"step": "2 H* → H2*", "times": "1/2", "rev-vdW-DF2": [0.47, 0.48, 7.8, 8.9, 9.7], "r²SCAN+rVV10": [0.49, 0.49, 7.6, 8.8, 9.6], "optB88-vdW": [0.45, 0.48, 8.0, 9.1, 9.9], "RPBE": [0.43, 0.45, 8.3, 9.3, 10.0], "bonds_at_the_saddle": "H–H 1.18 Å", "log10_prefactor": 13.2}, {"step": "H2* → H2(g)", "times": "1/2", "rev-vdW-DF2": [0.52, 0.52, 9.4, 10.3, 10.9], "r²SCAN+rVV10": [0.71, 0.71, 7.3, 8.5, 9.4], "optB88-vdW": [0.41, 0.41, 10.5, 11.2, 11.6], "RPBE": [0.3, 0.3, 11.7, 12.1, 12.5], "log10_prefactor": 14.8}, {"step": "Rh* → Rh(s)", "reaction_energy_eV": {"rev-vdW-DF2": -1.04, "r²SCAN+rVV10": -1.07, "optB88-vdW": -0.93, "RPBE": -0.76}}, {"step": "Rh(s) + Al* → RhAl(s)", "reaction_energy_eV": {"rev-vdW-DF2": -1.54, "r²SCAN+rVV10": -1.76, "optB88-vdW": -1.51, "RPBE": -1.76}}]}, {"dose": "Al(C2H5)3", "sum": "Al(C2H5)3(g) → Al* + 3 C2H4(g) + 3/2 H2(g)", "steps": [{"step": "Al(C2H5)3(g) → Al(C2H5)3*", "rev-vdW-DF2": [-1.74, 0.0, 4.9, 4.8, 4.8], "r²SCAN+rVV10": [-1.99, 0.0, 4.9, 4.8, 4.8], "optB88-vdW": [-1.72, 0.0, 4.9, 4.8, 4.8], "RPBE": [-0.16, 0.0, 0.1, -0.1, -0.2]}, {"step": "Al(C2H5)3* → Al(C2H5)2* + C2H5*", "rev-vdW-DF2": [-0.13, 10.1, 10.5, 10.8], "r²SCAN+rVV10": [-0.16, 0.14, 11.1, 11.4, 11.5], "optB88-vdW": [-0.06, 0.29, 9.5, 10.0, 10.4], "RPBE": [-0.29, 0.36, 8.8, 9.4, 9.9], "bonds_at_the_saddle": "Al–C 2.68 Å", "log10_prefactor": 12.6}, {"step": "Al(C2H5)2* → Al(C2H5)* + C2H5*", "rev-vdW-DF2": [-0.21, 0.2, 11.2, 11.5, 11.7], "r²SCAN+rVV10": [-0.13, 10.9, 11.2, 11.5], "optB88-vdW": [0.16, 11.6, 11.8, 12.0], "RPBE": [-0.33, 10.9, 11.2, 11.5], "bonds_at_the_saddle": "Al–C 2.61 Å", "log10_prefactor": 13.2}, {"step": "Al(C2H5)* → Al* + C2H5*", "rev-vdW-DF2": [0.88, 1.36, -1.9, 0.6, 2.3], "r²SCAN+rVV10": [1.0, 1.44, -2.7, -0.2, 1.6], "optB88-vdW": [0.92, 1.38, -2.1, 0.3, 2.1], "RPBE": [1.27, 1.83, -6.9, -3.6, -1.3], "bonds_at_the_saddle": "Al–C 2.69 Å", "log10_prefactor": 12.5}, {"step": "C2H5* → C2H4* + H*", "times": "3", "rev-vdW-DF2": [-0.51, 0.48, 8.2, 8.9, 9.3], "r²SCAN+rVV10": [-0.65, 0.41, 8.9, 9.5, 9.9], "optB88-vdW": [-0.4, 0.6, 6.9, 7.8, 8.5], "RPBE": [-0.33, 0.62, 6.6, 7.6, 8.3], "bonds_at_the_saddle": "C–H 1.35 Å", "log10_prefactor": 13.1}, {"step": "C2H4* → C2H4(g)", "times": "3", "rev-vdW-DF2": [1.1, 1.1, 5.1, 6.9, 8.2], "r²SCAN+rVV10": [1.27, 1.27, 3.3, 5.5, 7.0], "optB88-vdW": [1.03, 1.03, 5.8, 7.6, 8.8], "RPBE": [0.45, 0.45, 12.0, 12.7, 13.1], "log10_prefactor": 16.6}, {"step": "2 H* → H2*", "times": "3/2", "values": "as above"}, {"step": "H2* → H2(g)", "times": "3/2", "values": "as above"}]}]}, "competing_reactions": {"fastest_steps_of_each_reactant_and_ligand": {"RhH(PF3)4*": [{"step": "RhH(PF3)4* → RhH(PF3)4(g)", "rev-vdW-DF2": [0.58, 0.58, 12.1, 13.0, 13.1], "r²SCAN+rVV10": [0.72, 0.72, 10.6, 11.8, 12.5], "optB88-vdW": [0.78, 0.78, 10.0, 11.2, 12.1], "RPBE": [-0.34, 0.0, 13.0, 13.1, 13.1], "log10_prefactor": 18.1}, {"step": "RhH(PF3)4* → Rh(PF3)4* + H*", "values": "as above"}, {"step": "RhH(PF3)4* + H* → Rh(PF3)4* + H2*", "rev-vdW-DF2": [-0.96, 0.71, 6.5, 7.7, 8.7], "r²SCAN+rVV10": [-1.26, 0.83, 5.2, 6.7, 7.7], "optB88-vdW": [-0.8, 0.67, 6.9, 8.1, 8.9], "RPBE": [0.31, 0.86, 4.8, 6.4, 7.5], "bonds_at_the_saddle": "Rh–H 2.33 Å, H–H 0.96 Å", "log10_prefactor": 14.0}], "Al(C2H5)3*": [{"step": "Al(C2H5)3* → Al(C2H5)2* + C2H5*", "values": "as above"}, {"step": "Al(C2H5)3* → Al(C2H5)3(g)", "rev-vdW-DF2": [1.74, 1.74, 1.0, 4.1, 6.3], "r²SCAN+rVV10": [1.99, 1.99, -1.6, 2.0, 4.5], "optB88-vdW": [1.72, 1.72, 1.2, 4.3, 6.4], "RPBE": [0.16, 0.16, 13.0, 13.1, 13.1], "log10_prefactor": 19.4}], "PF3*": [{"step": "PF3* → PF2* + F*", "rev-vdW-DF2": [-0.2, 0.94, 3.8, 5.5, 6.7], "r²SCAN+rVV10": [-0.13, 1.13, 1.7, 3.8, 5.2], "optB88-vdW": [-0.23, 0.86, 4.6, 6.1, 7.2], "RPBE": [-0.15, 1.02, 2.8, 4.7, 6.0], "bonds_at_the_saddle": "P–F 2.62 Å", "log10_prefactor": 13.7}, {"step": "PF3* → PF3(g)", "values": "as above"}], "C2H5*": [{"step": "C2H5* → C2H4* + H*", "values": "as above"}, {"step": "C2H5* → CH3CH* + H*", "rev-vdW-DF2": [0.09, 0.55, 7.9, 8.7, 9.2], "r²SCAN+rVV10": [0.01, 0.5, 8.4, 9.1, 9.6], "optB88-vdW": [0.67, 6.5, 7.6, 8.3], "RPBE": [0.26, 0.69, 6.4, 7.4, 8.2], "bonds_at_the_saddle": "C–H 1.68 Å", "log10_prefactor": 13.5}, {"step": "C2H5* → CH2* + CH3*", "rev-vdW-DF2": [0.54, 1.31, -1.1, 1.2, 2.9], "r²SCAN+rVV10": [0.39, 1.28, -0.8, 1.5, 3.1], "optB88-vdW": [0.66, 1.41, -2.1, 0.4, 2.2], "RPBE": [0.8, 1.5, -3.1, -0.4, 1.4], "bonds_at_the_saddle": "C–C 2.04 Å", "log10_prefactor": 12.8}]}, "the_precursor_alone": {"about": "One dose and purge of the precursor on the clean face at 400 °C, in rev-vdW-DF2's simulation.", "gases_given_off_less_taken_up_per_nm2": {"RhH(PF3)4(g)": -0.84, "AlF3(g)": 0.56, "H2(g)": 0.35, "HF(g)": 0.14, "PF3(g)": 0.1}, "left_on_each_nm2": {"P*": 3.2, "AlF3*": 2.2, "F*": 0.56, "Rh*": 0.51, "AlF2*": 0.36}, "one_of_its_routes": "4 RhAl(s) + RhH(PF3)4(g) → 5 Rh(s) + 4 AlF3* + 1/2 H2(g) + 4 P*", "steps": [{"step": "RhH(PF3)4(g) → RhH(PF3)4*", "values": "as above"}, {"step": "RhH(PF3)4* → Rh(PF3)4* + H*", "values": "as above"}, {"step": "Rh(PF3)4* → Rh(PF3)3* + PF3*", "values": "as above"}, {"step": "Rh(PF3)3* → Rh(PF3)2* + PF3*", "values": "as above"}, {"step": "Rh(PF3)2* → Rh(PF3)* + PF3*", "values": "as above"}, {"step": "Rh(PF3)* → Rh* + PF3*", "values": "as above"}, {"step": "PF3* → PF2* + F*", "times": "4", "values": "as above"}, {"step": "PF2* → PF* + F*", "times": "4", "rev-vdW-DF2": [0.05, 0.33, 9.8, 10.4, 10.8], "r²SCAN+rVV10": [0.4, 9.0, 9.7, 10.3], "optB88-vdW": [-0.12, 0.26, 10.6, 11.0, 11.3], "RPBE": [0.16, 0.41, 8.9, 9.7, 10.2], "bonds_at_the_saddle": "F–P 2.68 Å", "log10_prefactor": 13.3}, {"step": "PF* → F* + P*", "times": "4", "note": "Its top isn't a converged saddle, but is held where a learned potential's was.", "rev-vdW-DF2": [-0.07, 10.2, 10.6, 10.9], "r²SCAN+rVV10": [-0.2, 0.21, 10.2, 10.6, 10.9], "optB88-vdW": [-0.15, 0.26, 9.8, 10.3, 10.6], "RPBE": [-0.15, 0.15, 10.9, 11.2, 11.4], "log10_prefactor": 12.5}, {"step": "2 H* → H2*", "times": "1/2", "values": "as above"}, {"step": "H2* → H2(g)", "times": "1/2", "values": "as above"}, {"step": "Rh* → Rh(s)", "values": "as above"}, {"step": "RhAl(s) → Rh(s) + Al*", "times": "4", "reaction_energy_eV": {"rev-vdW-DF2": 1.54, "r²SCAN+rVV10": 1.76, "optB88-vdW": 1.51, "RPBE": 1.76}}, {"step": "Al* + F* → AlF*", "times": "4", "rev-vdW-DF2": [-1.41, 0.15, 10.7, 11.0, 11.2], "r²SCAN+rVV10": [-1.53, 0.31, 9.0, 9.6, 10.0], "optB88-vdW": [-1.36, 0.13, 10.9, 11.1, 11.3], "RPBE": [-1.56, 0.17, 10.5, 10.8, 11.0], "bonds_at_the_saddle": "Al–F 2.39 Å", "log10_prefactor": 12.3}, {"step": "AlF* + F* → AlF2*", "times": "4", "rev-vdW-DF2": [-0.68, 0.17, 10.5, 10.8, 11.0], "r²SCAN+rVV10": [-0.71, 0.27, 9.4, 9.9, 10.3], "optB88-vdW": [-0.68, 0.15, 10.7, 10.9, 11.1], "RPBE": [-0.6, 0.19, 10.2, 10.6, 10.8], "bonds_at_the_saddle": "Al–F 2.54 Å", "log10_prefactor": 12.3}, {"step": "AlF2* + F* → AlF3*", "times": "4", "rev-vdW-DF2": [-0.57, 0.09, 11.2, 11.4, 11.5], "r²SCAN+rVV10": [-0.64, 0.08, 11.2, 11.4, 11.5], "optB88-vdW": [-0.59, 0.08, 11.3, 11.4, 11.5], "RPBE": [-0.5, 0.12, 10.8, 11.1, 11.2], "bonds_at_the_saddle": "Al–F 3.06 Å", "log10_prefactor": 12.1}]}, "by_thermodynamics": {"about": "Each reactant's most favourable overall reaction by itself or with the film, whatever its rate, among the calculated solids and this network's gases, by rev-vdW-DF2's free energy at 300 °C.", "RhH(PF3)4": {"reaction": "4 RhAl(s) + RhH(PF3)4(g) → 4 AlF3(s) + 2 Rh2P(s) + RhP2(s) + 1/2 H2(g)", "electronic energy, and free energy at 200, 300 and 400 °C with each gas at 1 bar, in eV": {"rev-vdW-DF2": [-17.43, -15.93, -15.61, -15.31], "r²SCAN+rVV10": [-18.99, -17.49, -17.17, -16.87], "optB88-vdW": [-18.78, -17.27, -16.96, -16.65], "RPBE": [-13.22, -11.72, -11.4, -11.1]}, "agreement": "The functionals agree on the sign at 300 °C, where they differ by up to 5.77 eV, or 38% of its mean size."}, "Al(C2H5)3": {"reaction": "Al(C2H5)3(g) → 1/4 Al4C3(s) + 3/2 C(s) + 15/4 CH4(g)", "electronic energy, and free energy at 200, 300 and 400 °C with each gas at 1 bar, in eV": {"rev-vdW-DF2": [-2.5, -4.0, -4.27, -4.53], "r²SCAN+rVV10": [-2.67, -4.17, -4.44, -4.7], "optB88-vdW": [-2.47, -3.97, -4.24, -4.5], "RPBE": [-2.22, -3.72, -3.99, -4.25]}, "agreement": "The functionals agree on the sign at 300 °C, where they differ by up to 0.45 eV, or 11% of its mean size."}}, "decomposition_in_the_gas": {"method": "Single points in Gaussian bases in our DFT code, on PBE0-D3(BJ) structures, for the single steps that a search with the learned potential OrbMol-v2 found likeliest. Saddles have transition-state theory's rates, and bonds that break without one a ceiling, from rejoining at every collision. The rates are for 10 Pa of the vapour in 100 Pa of N2, and are forward ones alone, so less is lost where the products rejoin. Surfaces, chains and routes of several steps aren't counted, and can be far faster. Against 5 measured rates of silanes' and aluminium alkyls' eliminations at high pressure, the rates were off by a mean factor of 18.1 in ωB97M-V, 19.8 in PBE0-D3(BJ) and 86.0 in r²SCAN-D4. As free-energy barriers, in ωB97M-V, 8 differences between them of over 0.2 eV (0.68 on average) were 29% off, and 100% had the right sign. So ωB97M-V missed our pass mark (tenfold, with differences under 50% off and 85% right in sign). No transition metal's rate was checked, nor the slowing at low pressure. These rates aren't in the simulation.", "RhH(PF3)4": {"fastest_at_400_°C": "RhH(PF3)4 → RhH(PF3)3 + PF3", "log10 of a ceiling on the calculated channels' forward rate per second at 200, 300 and 400 °C": {"ωB97M-V": [5.9, 6.6, 6.8], "PBE0-D3(BJ)": [5.0, 6.5, 6.7], "r²SCAN-D4": [4.2, 6.3, 6.7], "ωB97M(2)": [4.5, 6.4, 6.7], "CCSD(T)": [5.4, 6.5, 6.7]}}, "Al(C2H5)3": {"fastest_at_400_°C": "Al(C2H5)3 → AlH(C2H5)2 + C2H4", "log10 of the calculated channels' forward rate per second at 200, 300 and 400 °C": {"ωB97M-V": [-1.5, 1.0, 2.8], "PBE0-D3(BJ)": [-0.8, 1.6, 3.3], "r²SCAN-D4": [0.5, 2.6, 4.2], "ωB97M(2)": [-2.0, 0.6, 2.4], "CCSD(T)": [-1.8, 0.8, 2.6]}}}}, "simulated_growth": {"about": "Simulated every 25 °C. Growth is the metal's atoms a nm² in the last cycle, and counts from 0.15. It's unlimited, as in chemical vapour deposition, if it's over 30 or if a dose of the precursor by itself still deposits over a quarter as much after 200 to 1,900 s of it, on the shared steps, which lack any traps or routes that this cycle's add. That deposit may then still be changing, by tenfold or more. What one reactant deposits otherwise is named at about that share, and etching is a net loss of the metal. Such rates assume an endless supply of gas. Self-limited growth needn't be saturated, since the cycle may clear the residues that stop a reactant by itself. A window is where growth is self-limited, the metal's share of the deposit is within 9 at.% of the film's, the precursor doesn't go on depositing with its residues, and no foreign solid is named. One is named only if it's favoured at the end of every dose (in unlimited growth, of the precursor's), among the elements and the incomplete set of compounds, nearly all binary, that were calculated. The face also has to hold over one atom a nm² of each of its foreign elements, even if only in whole ligands, so a solid may be favoured within a window too. Of several, the one that gains most for each of its atoms is named, though another may be more stable. All four functionals put every checked deposition from a halide, a carbonyl or RuO4 too far uphill, by about half of its enthalpy's mean size, so a lack of growth, or etching, may be false even where they agree.", "doubt": "Any metal from the precursor by itself grows at this compound face's rates, though it would soon cover the face, so such growth may be false. AlF3 leaves as fast as its vapour pressure in the model allows at 375 °C in rev-vdW-DF2; 425 °C in optB88-vdW. That rate is an upper bound, and the pressure can be several powers of ten off, so any etching, onset or end of growth there is unsure. Near or below the simulated amounts of AlF*, DFT's layers rebuild the face or react, so their saturation is unsure, and a real face may go on reacting.", "rev-vdW-DF2": {"outcomes": {"50 to 75 °C": "no growth of RhAl, with solid Rh2P favoured", "100 to 375 °C": "no growth of RhAl, with solid C favoured", "400 to 550 °C": "no growth of RhAl, with solid C favoured; the co-reactant by itself, from the clean face, goes on depositing its own metal", "575 to 650 °C": "the cycles deposit an excess of the co-reactant's metal, with solid C favoured; the co-reactant by itself, from the clean face, goes on depositing its own metal"}, "°C": [100, 150, 200, 250, 300, 350, 400], "Rh in a cycle": [0, 0, 0, 0, 0, 0, 0], "Al in a cycle": [0, 0, 0.065, 0.08, 0.031, 0.025, 0.096], "Rh from the precursor alone": [0, 0, 0.013, 0.029, 0.03, 0.028, 0.028], "atoms from Al(C2H5)3 alone, in one dose after a long exposure of the clean face": [0, 0, 0.0085, 0.019, 0.011, 0.064, 0.18], "still_changing_in_the_last_cycle": "200, 250 to 275 and 350 to 375 °C", "at_400_°C_where_the_cycles_give_no_growth": {"left_on_each_nm2": {"Al*": 16, "Al(C2H5)*": 4.7, "C2*": 3.7, "P*": 3.2}, "most_limiting_step": "RhH(PF3)4* → RhH(PF3)3* + PF3*, in the dose and purge of RhH(PF3)4. Its barrier on the bare face is 0.65 eV. Made ten times faster both ways, it raises the growth a few cycles later from 4e-05 to 0.0004, the most of 25 tried that pile up no residue. Over the last 20 of 200 more cycles the mean growth is 0.0004 with that haste, and 4e-05 without."}}, "r²SCAN+rVV10": {"outcomes": {"50 to 150 °C": "no growth of RhAl, with solid Rh2P favoured", "175 °C": "no growth of RhAl, with solid C favoured", "200 to 250 °C": "unlimited growth, off the film's composition, with solid C favoured", "275 °C": "unlimited growth, off the film's composition, with solid C favoured; the co-reactant by itself, from the clean face, goes on depositing its own metal", "300 to 350 °C": "no growth of RhAl, with solid C favoured; the co-reactant by itself, from the clean face, goes on depositing its own metal", "375 to 450 °C": "the cycles deposit an excess of the co-reactant's metal, with solid C favoured; the co-reactant by itself, from the clean face, goes on depositing its own metal", "475 to 650 °C": "the cycles deposit an excess of the co-reactant's metal, with solid C favoured; the co-reactant by itself, from the clean face, goes on depositing its own metal; the precursor by itself deposits more if its residues can form Rh2P"}, "°C": [100, 150, 200, 250, 300, 350, 400], "Rh in a cycle": [0.1, 0.13, 0.16, 0.19, 0.045, 0, 0], "Al in a cycle": [0, 0, 0, 0, 0.15, 0.7, 2.5], "Rh from the precursor alone": [0.1, 0.12, 0.18, 0.27, 0.36, 0.33, 0.33], "atoms from Al(C2H5)3 alone, in one dose after a long exposure of the clean face": [0, 0, 0, 0.11, 0.69, 2.5, 5.9], "still_changing_in_the_last_cycle": "475 to 500 °C", "at_175_°C_where_the_cycles_give_no_growth": {"left_on_each_nm2": {"P*": 4.5, "AlF3*": 3.5, "AlF*": 2.7, "C2*": 1.7}, "most_limiting_step": "RhH(PF3)4* → Rh(PF3)4* + H*, in the dose and purge of RhH(PF3)4. Its barrier on the bare face is 0.07 eV. Made ten times faster both ways, it raises the growth a few cycles later from 0.14 to 0.45, the most of 9 tried that pile up no residue. Over the last 20 of 200 more cycles the mean growth is 0.45 with that haste, and 0.14 without."}}, "optB88-vdW": {"outcomes": {"50 to 100 °C": "no growth of RhAl, with solid Rh2P favoured", "125 to 625 °C": "no growth of RhAl, with solid C favoured", "650 °C": "no growth of RhAl, with solid C favoured; the co-reactant by itself, from the clean face, goes on depositing its own metal"}, "°C": [100, 150, 200, 250, 300, 350, 400], "Rh in a cycle": [0, 0, 0, 0, 0, 0, 0], "Al in a cycle": [0, 0, 0, 0, 0.0058, 0.015, 0.05], "Rh from the precursor alone": [0, 0, 0.0078, 0.019, 0.035, 0.054, 0.03], "still_changing_in_the_last_cycle": "400 to 575 and 625 °C", "at_400_°C_where_the_cycles_give_no_growth": {"left_on_each_nm2": {"Al*": 12, "P*": 5.5, "Al(C2H5)*": 4.7, "C2*": 3.2}, "most_limiting_step": "None was confirmed. Making RhH(PF3)4* → RhH(PF3)3* + PF3* ten times faster both ways raises the growth a few cycles later from 1.5e-06 to 1.5e-05, the most of 24 tried that pile up no residue, but that gain fades. Over the last 20 of 200 more cycles the mean growth is 1.4e-06 with that haste, and 1.3e-07 without. No other step was followed so long."}}, "RPBE": {"outcomes": {"50 to 125 °C": "no growth of RhAl", "150 to 650 °C": "no growth of RhAl, with solid C favoured"}, "°C": [100, 150, 200, 250, 300, 350, 400], "Rh in a cycle": [0, 0, 0, 0, 0, 0, 0], "Al in a cycle": [0, 0, 0, 0, 0, 0, 0], "Rh from the precursor alone": [0, 0, 0, 0, 0, 0, 0], "still_changing_in_the_last_cycle": "375 °C", "at_400_°C_where_the_cycles_give_no_growth": {"left_on_each_nm2": {"C2*": 4.0, "Al(C2H5)*": 1.7, "Al*": 1.6}}}, "rev-vdW-DF2, if every adsorbate crowds every other": {"50 °C": "no growth of RhAl", "75 to 125 °C": "no growth of RhAl, with solid Rh2P favoured", "150 to 650 °C": "no growth of RhAl, with solid C favoured"}}, "one_simulated_cycle": {"about": "Cycle 100 of rev-vdW-DF2's simulation at 400 °C, on each nm². Only the largest amounts are given.", "doses": [{"dose": "RhH(PF3)4", "gases_given_off_less_taken_up": {}, "left_after_its_purge": {"Al*": 16, "Al(C2H5)*": 4.7, "C2*": 3.7, "P*": 3.2}, "change_in_solids": {}}, {"dose": "Al(C2H5)3", "gases_given_off_less_taken_up": {"C2H4(g)": 0.28, "H2(g)": 0.15, "Al(C2H5)3(g)": -0.096, "C2H2(g)": 0.0083}, "left_after_its_purge": {"Al*": 16, "Al(C2H5)*": 4.7, "C2*": 3.7, "P*": 3.2}, "change_in_solids": {"Al(s)": 0.094}}]}, "simulated_window_up_to_400_°C": {"rev-vdW-DF2": "none", "r²SCAN+rVV10": "none", "optB88-vdW": "none", "RPBE": "none", "agreement": "No functional has one.", "rev-vdW-DF2, if every adsorbate crowds every other": "none"}}